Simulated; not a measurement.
{"formula": "BaF2", "space_group": "P-62m", "property": "band gap", "method": {"name": "HSE06, without phonons or spin–orbit coupling, but for the values that name the coupling", "program": "dft"}, "structure": {"cell": {"a": 6.813, "c": 3.976}, "sites": [["Ba", "1a", 0, 0, 0], ["Ba", "2d", "1/3", "2/3", 0.5], ["F", "3f", 0.4145, 0, 0], ["F", "3g", 0.7434, 0, 0.5]], "relaxed_in": "r²SCAN", "starting_structure": "a calculated one from the Open Quantum Materials Database"}, "values": {"band_gap_eV": 8.41, "gap_type": "direct", "valence_top_at": "Γ", "conduction_bottom_at": "Γ", "least_direct_gap_eV": 8.41, "band_gap_with_spin_orbit_eV": 8.37}, "measured": ["Measured on BaF2 (cubic fluorite, Fm-3m): band gap 11.0 eV.", "Measured on BaF2 (Fm-3m): band gap 10.6 eV.", "Measured on BaF2 (Fm-3m): band gap 10.5 eV.", "Measured on BaF2 (Fm-3m): smallest direct gap 11.0 eV (far-UV reflectance).", "Measured on BaF2 (fluorite, Fm-3m): smallest direct gap 11.0 eV (single crystal, Γ15-Γ1 interband transition, above exciton peak, reflection spectra)."], "ground_state": {"method": "r²SCAN", "program": "dft", "energy_above_hull_meV_per_atom": 24, "band_gap_eV": 7.08, "magnetic_order": "none"}, "notes_on_the_results": {"notes": ["The gap with spin–orbit coupling is HSE06's, less the 0.04 eV that the coupling takes from the gap in r²SCAN on this structure.", "The remaining notes are on the crystal's structure and ground state.", "The crystal lies 24 meV per atom above another structure of this formula, a measured one (COD 9009004) in space group Fm-3m."], "on_the_method": {"known_error": "In our tests on 19 halides to which it gave over 6 eV, HSE06 was 2 eV narrower than the measured gap on average."}}, "run_times": {"this_property": ["HSE06 single point with band energies (9 atoms, 45 k-points, bands at 5 k-points): 12 s on 16 vCPUs (AMD EPYC).", "r²SCAN+SOC single point with band energies (9 atoms, 96 k-points, with a search for the band edges over many further k-points): 14 s on 16 vCPUs (AMD EPYC).", "Together these used 6.9 vCPU-minutes.", "Of these, the runs added for a study of the band edges with spin–orbit coupling (methods run: r²SCAN+SOC) used 3.7 vCPU-minutes.", "A calculation may also rest on runs that weren't added for it."]}}